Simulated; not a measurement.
{"material": "amorphous Zr₀.₇Mg₀.₃O₁.₇ on 4H-SiC", "family": "amorphous insulators on GaN and silicon carbide", "design": {"channel": "4H-SiC", "host": "Zr", "guest": "Mg", "share": 0.3, "nitrogen": 0}, "what": "one periodic stack of amorphous Zr₀.₇Mg₀.₃O₁.₇ and 4H-SiC(0001), with two interfaces", "formula": "Mg11Zr26C120H24O75Si120", "method": "Quenched from the melt with the learned potential PET-MAD, and partly relaxed in r²SCAN with the channel's inner planes held. The barriers use this stack's line-up, HSE06 edges for the channel, and dielectric-dependent PBE0 edges for the vibrating glass. The channel is two mirrored halves, whose backs are capped with hydrogen and face each other across a gap.", "check_against_measurements": {"summary": "Barriers for holes were compared with 18 photoemission values from three groups, mostly of simple oxides on GaN. A change of insulator within one group's values was 0.63 eV off, against 1.03 eV for predicting no change, but among the metal oxides alone it was hardly better than predicting no change. Barriers for electrons failed the same check (1.6 eV off, no better than no change), and oxynitrides, the interface's own dipole and the other properties are unchecked.", "properties": {"barrier for holes": {"bar": "missed, with an error in a change of 0.63 eV, where 0.5 was allowed and predicting no change gives 1.03", "least_change_taken_as_resolved": "0.65 eV"}}, "failed": {"barrier for electrons": "an error in a change of 1.63 eV, against a bar of 0.50 and 1.60 for predicting no change"}}, "known_limit": "Against 12 measured cases on GaN and SiC, ten of this method's conduction edges were within about 0.8 eV, as often high as low. MgO's was about 3 eV too low, and that of an oxide of Al and Ti 1.5 eV too high. So a change in the barrier for electrons between insulators was no better than predicting none.", "caveats": ["By our own rule, a cell is partly crystallised if its cations' strongest Bragg peak is over half a perfect crystal's. Glassy ones have 0.15 to 0.4 of it, and some lie between.", "The hybrid's gaps of these glasses can miss those of real films by about 2 eV either way. Silica's is 9.9 eV against a measured 8.9 (Afanas'ev and Stesmans, 2000), and MgO's barriers on GaN are 2.3 eV for holes and 0.1 for electrons, against a measured 1.2 and 2.8 (Supardan and colleagues, 2019)."], "quench_ps": 13.8, "partly_crystallised": false, "strongest_bragg_peak_of_the_cations": 0.298, "barriers_ev": {"electrons": 0.279, "holes": 2.301}, "r2scan_gap_at_one_k_point_ev": 2.423, "largest_force_left_ev_angstrom": 0.309, "structure_from_learned_potential": {"lattice_angstrom": [[9.228, 5.328, 0.0], [-9.228, 5.328, 0.0], [0.0, 0.0, 43.745]], "sites_fractional": [["Si", 0.9992, 0.5033, 0.6261], ["Si", 0.1653, 0.8367, 0.6253], ["Si", 0.9977, 0.9991, 0.6251], ["Si", 0.1602, 0.3327, 0.6274], ["Si", 0.3323, 0.6722, 0.6274], ["Si", 0.3277, 0.1708, 0.6278], ["Si", 0.5008, 0.5051, 0.6275], ["Si", 0.6638, 0.8403, 0.629], ["Si", 0.4986, 0.0036, 0.6257], ["Si", 0.6658, 0.338, 0.6267], ["Si", 0.8321, 0.6697, 0.6256], ["Si", 0.8334, 0.1711, 0.6259], ["C", 0.1668, 0.6697, 0.6122], ["C", 0.3325, 0.0051, 0.6125], ["C", 0.1631, 0.1692, 0.6117], ["C", 0.3309, 0.5022, 0.6144], ["C", 0.4985, 0.8361, 0.6123], ["C", 0.4976, 0.3367, 0.6131], ["C", 0.6651, 0.6729, 0.6131], ["C", 0.8303, 0.0017, 0.6128], ["C", 0.6658, 0.1702, 0.6124], ["C", 0.8324, 0.5027, 0.6118], ["C", 0.9988, 0.834, 0.6111], ["C", 0.9987, 0.3364, 0.6117], ["Si", 0.1669, 0.6671, 0.5689], ["Si", 0.3333, 0.0012, 0.5691], ["Si", 0.1662, 0.1674, 0.5689], ["Si", 0.3328, 0.5002, 0.5697], ["Si", 0.4998, 0.8334, 0.5691], ["Si", 0.4994, 0.334, 0.5694], ["Si", 0.6661, 0.6681, 0.5694], ["Si", 0.8323, 0.9998, 0.5692], ["Si", 0.6665, 0.1674, 0.569], ["Si", 0.8331, 0.5003, 0.5688], ["Si", 0.9998, 0.8332, 0.5684], ["Si", 0.9998, 0.3335, 0.5688], ["C", 0.1667, 0.5, 0.5546], ["C", 0.3333, 0.8333, 0.5546], ["C", 0.1667, 1.0, 0.5546], ["C", 0.3333, 0.3333, 0.5546], ["C", 0.5, 0.6667, 0.5546], ["C", 0.5, 0.1667, 0.5546], ["C", 0.6667, 0.5, 0.5546], ["C", 0.8333, 0.8333, 0.5546], ["C", 0.6667, 1.0, 0.5546], ["C", 0.8333, 0.3333, 0.5546], ["C", 0.0, 0.6667, 0.5546], ["C", 0.0, 0.1667, 0.5546], ["Si", 0.1667, 0.5, 0.5113], ["Si", 0.3333, 0.8333, 0.5113], ["Si", 0.1667, 1.0, 0.5113], ["Si", 0.3333, 0.3333, 0.5113], ["Si", 0.5, 0.6667, 0.5113], ["Si", 0.5, 0.1667, 0.5113], ["Si", 0.6667, 0.5, 0.5113], ["Si", 0.8333, 0.8333, 0.5113], ["Si", 0.6667, 1.0, 0.5113], ["Si", 0.8333, 0.3333, 0.5113], ["Si", 0.0, 0.6667, 0.5113], ["Si", 0.0, 0.1667, 0.5113], ["C", 0.1667, 0.6667, 0.4969], ["C", 0.3333, 0.0, 0.4969], ["C", 0.1667, 0.1667, 0.4969], ["C", 0.3333, 0.5, 0.4969], ["C", 0.5, 0.8333, 0.4969], ["C", 0.5, 0.3333, 0.4969], ["C", 0.6667, 0.6667, 0.4969], ["C", 0.8333, 0.0, 0.4969], ["C", 0.6667, 0.1667, 0.4969], ["C", 0.8333, 0.5, 0.4969], ["C", 0.0, 0.8333, 0.4969], ["C", 0.0, 0.3333, 0.4969], ["Si", 0.1667, 0.6667, 0.4538], ["Si", 0.3333, 0.0, 0.4538], ["Si", 0.1667, 0.1667, 0.4538], ["Si", 0.3333, 0.5, 0.4538], ["Si", 0.5, 0.8333, 0.4538], ["Si", 0.5, 0.3333, 0.4538], ["Si", 0.6667, 0.6667, 0.4538], ["Si", 0.8333, 0.0, 0.4538], ["Si", 0.6667, 0.1667, 0.4538], ["Si", 0.8333, 0.5, 0.4538], ["Si", 0.0, 0.8333, 0.4538], ["Si", 0.0, 0.3333, 0.4538], ["C", 1.0, 0.5, 0.4395], ["C", 0.1667, 0.8333, 0.4395], ["C", 0.0, 0.0, 0.4395], ["C", 0.1667, 0.3333, 0.4395], ["C", 0.3333, 0.6667, 0.4395], ["C", 0.3333, 0.1667, 0.4395], ["C", 0.5, 0.5, 0.4395], ["C", 0.6667, 0.8333, 0.4395], ["C", 0.5, 1.0, 0.4395], ["C", 0.6667, 0.3333, 0.4395], ["C", 0.8333, 0.6667, 0.4395], ["C", 0.8333, 0.1667, 0.4395], ["Si", 1.0, 0.5, 0.3962], ["Si", 0.1667, 0.8333, 0.3962], ["Si", 0.0, 0.0, 0.3962], ["Si", 0.1667, 0.3333, 0.3962], ["Si", 0.3333, 0.6667, 0.3962], ["Si", 0.3333, 0.1667, 0.3962], ["Si", 0.5, 0.5, 0.3962], ["Si", 0.6667, 0.8333, 0.3962], ["Si", 0.5, 1.0, 0.3962], ["Si", 0.6667, 0.3333, 0.3962], ["Si", 0.8333, 0.6667, 0.3962], ["Si", 0.8333, 0.1667, 0.3962], ["C", 0.1667, 0.6667, 0.3818], ["C", 0.3333, 0.0, 0.3818], ["C", 0.1667, 0.1667, 0.3818], ["C", 0.3333, 0.5, 0.3818], ["C", 0.5, 0.8333, 0.3818], ["C", 0.5, 0.3333, 0.3818], ["C", 0.6667, 0.6667, 0.3818], ["C", 0.8333, 0.0, 0.3818], ["C", 0.6667, 0.1667, 0.3818], ["C", 0.8333, 0.5, 0.3818], ["C", 0.0, 0.8333, 0.3818], ["C", 0.0, 0.3333, 0.3818], ["H", 0.1667, 0.6667, 0.3573], ["H", 0.3333, 0.0, 0.3573], ["H", 0.1667, 0.1667, 0.3573], ["H", 0.3333, 0.5, 0.3573], ["H", 0.5, 0.8333, 0.3573], ["H", 0.5, 0.3333, 0.3573], ["H", 0.6667, 0.6667, 0.3573], ["H", 0.8333, 0.0, 0.3573], ["H", 0.6667, 0.1667, 0.3573], ["H", 0.8333, 0.5, 0.3573], ["H", 0.0, 0.8333, 0.3573], ["H", 0.0, 0.3333, 0.3573], ["Si", 0.0031, 0.502, 0.9998], ["Si", 0.166, 0.8345, 0.9975], ["Si", 0.001, 0.0042, 0.0003], ["Si", 0.1695, 0.337, 0.9995], ["Si", 0.3385, 0.6728, 0.9993], ["Si", 0.335, 0.169, 0.001], ["Si", 0.4993, 0.5015, 0.0004], ["Si", 0.6707, 0.832, 0.9997], ["Si", 0.5025, 0.0045, 0.9989], ["Si", 0.6706, 0.3364, 0.0004], ["Si", 0.8343, 0.6679, 0.0001], ["Si", 0.8355, 0.1684, 1.0], ["C", 0.1696, 0.6702, 0.013], ["C", 0.3338, 0.9999, 0.0135], ["C", 0.1691, 0.1704, 0.0146], ["C", 0.3347, 0.5042, 0.0143], ["C", 0.5046, 0.8381, 0.0133], ["C", 0.5026, 0.3358, 0.0142], ["C", 0.6673, 0.6662, 0.0148], ["C", 0.8333, 0.001, 0.0143], ["C", 0.6683, 0.1686, 0.0141], ["C", 0.8363, 0.5022, 0.0143], ["C", 0.0014, 0.8354, 0.0137], ["C", 0.0019, 0.3349, 0.0142], ["Si", 0.1672, 0.6675, 0.0569], ["Si", 0.3331, 0.9993, 0.0571], ["Si", 0.167, 0.1674, 0.0576], ["Si", 0.3334, 0.5008, 0.0575], ["Si", 0.5008, 0.8343, 0.0571], ["Si", 0.5006, 0.3339, 0.0576], ["Si", 0.6668, 0.6667, 0.0577], ["Si", 0.8331, 0.0, 0.0575], ["Si", 0.6667, 0.1667, 0.0575], ["Si", 0.8338, 0.5004, 0.0575], ["Si", 0.0005, 0.8336, 0.0571], ["Si", 0.0004, 0.3336, 0.0574], ["C", 0.1667, 0.5, 0.0718], ["C", 0.3333, 0.8333, 0.0718], ["C", 0.1667, 1.0, 0.0718], ["C", 0.3333, 0.3333, 0.0718], ["C", 0.5, 0.6667, 0.0718], ["C", 0.5, 0.1667, 0.0718], ["C", 0.6667, 0.5, 0.0718], ["C", 0.8333, 0.8333, 0.0718], ["C", 0.6667, 1.0, 0.0718], ["C", 0.8333, 0.3333, 0.0718], ["C", 0.0, 0.6667, 0.0718], ["C", 0.0, 0.1667, 0.0718], ["Si", 0.1667, 0.5, 0.1151], ["Si", 0.3333, 0.8333, 0.1151], ["Si", 0.1667, 1.0, 0.1151], ["Si", 0.3333, 0.3333, 0.1151], ["Si", 0.5, 0.6667, 0.1151], ["Si", 0.5, 0.1667, 0.1151], ["Si", 0.6667, 0.5, 0.1151], ["Si", 0.8333, 0.8333, 0.1151], ["Si", 0.6667, 1.0, 0.1151], ["Si", 0.8333, 0.3333, 0.1151], ["Si", 0.0, 0.6667, 0.1151], ["Si", 0.0, 0.1667, 0.1151], ["C", 0.1667, 0.6667, 0.1295], ["C", 0.3333, 0.0, 0.1295], ["C", 0.1667, 0.1667, 0.1295], ["C", 0.3333, 0.5, 0.1295], ["C", 0.5, 0.8333, 0.1295], ["C", 0.5, 0.3333, 0.1295], ["C", 0.6667, 0.6667, 0.1295], ["C", 0.8333, 0.0, 0.1295], ["C", 0.6667, 0.1667, 0.1295], ["C", 0.8333, 0.5, 0.1295], ["C", 0.0, 0.8333, 0.1295], ["C", 0.0, 0.3333, 0.1295], ["Si", 0.1667, 0.6667, 0.1727], ["Si", 0.3333, 0.0, 0.1727], ["Si", 0.1667, 0.1667, 0.1727], ["Si", 0.3333, 0.5, 0.1727], ["Si", 0.5, 0.8333, 0.1727], ["Si", 0.5, 0.3333, 0.1727], ["Si", 0.6667, 0.6667, 0.1727], ["Si", 0.8333, 0.0, 0.1727], ["Si", 0.6667, 0.1667, 0.1727], ["Si", 0.8333, 0.5, 0.1727], ["Si", 0.0, 0.8333, 0.1727], ["Si", 0.0, 0.3333, 0.1727], ["C", 1.0, 0.5, 0.1869], ["C", 0.1667, 0.8333, 0.1869], ["C", 0.0, 0.0, 0.1869], ["C", 0.1667, 0.3333, 0.1869], ["C", 0.3333, 0.6667, 0.1869], ["C", 0.3333, 0.1667, 0.1869], ["C", 0.5, 0.5, 0.1869], ["C", 0.6667, 0.8333, 0.1869], ["C", 0.5, 1.0, 0.1869], ["C", 0.6667, 0.3333, 0.1869], ["C", 0.8333, 0.6667, 0.1869], ["C", 0.8333, 0.1667, 0.1869], ["Si", 1.0, 0.5, 0.2302], ["Si", 0.1667, 0.8333, 0.2302], ["Si", 0.0, 0.0, 0.2302], ["Si", 0.1667, 0.3333, 0.2302], ["Si", 0.3333, 0.6667, 0.2302], ["Si", 0.3333, 0.1667, 0.2302], ["Si", 0.5, 0.5, 0.2302], ["Si", 0.6667, 0.8333, 0.2302], ["Si", 0.5, 1.0, 0.2302], ["Si", 0.6667, 0.3333, 0.2302], ["Si", 0.8333, 0.6667, 0.2302], ["Si", 0.8333, 0.1667, 0.2302], ["C", 0.1667, 0.6667, 0.2446], ["C", 0.3333, 0.0, 0.2446], ["C", 0.1667, 0.1667, 0.2446], ["C", 0.3333, 0.5, 0.2446], ["C", 0.5, 0.8333, 0.2446], ["C", 0.5, 0.3333, 0.2446], ["C", 0.6667, 0.6667, 0.2446], ["C", 0.8333, 0.0, 0.2446], ["C", 0.6667, 0.1667, 0.2446], ["C", 0.8333, 0.5, 0.2446], ["C", 0.0, 0.8333, 0.2446], ["C", 0.0, 0.3333, 0.2446], ["H", 0.1667, 0.6667, 0.2691], ["H", 0.3333, 0.0, 0.2691], ["H", 0.1667, 0.1667, 0.2691], ["H", 0.3333, 0.5, 0.2691], ["H", 0.5, 0.8333, 0.2691], ["H", 0.5, 0.3333, 0.2691], ["H", 0.6667, 0.6667, 0.2691], ["H", 0.8333, 0.0, 0.2691], ["H", 0.6667, 0.1667, 0.2691], ["H", 0.8333, 0.5, 0.2691], ["H", 0.0, 0.8333, 0.2691], ["H", 0.0, 0.3333, 0.2691], ["Zr", 0.3071, 0.5054, 0.9314], ["Zr", 0.4654, 0.3974, 0.8695], ["O", 0.6677, 0.3511, 0.6639], ["O", 0.1563, 0.6469, 0.7854], ["Zr", 0.856, 0.3384, 0.932], ["O", 0.5168, 0.5236, 0.6658], ["O", 0.7358, 0.9803, 0.9078], ["O", 0.1223, 0.302, 0.8383], ["Zr", 0.5006, 0.2017, 0.9318], ["Zr", 0.3217, 0.8501, 0.694], ["Zr", 0.6933, 0.5525, 0.8062], ["O", 0.5285, 0.5536, 0.8361], ["Zr", 0.0032, 0.6199, 0.7525], ["Mg", 0.8291, 0.9031, 0.8789], ["Zr", 0.1302, 0.1404, 0.6917], ["O", 0.5584, 0.4063, 0.9107], ["O", 0.5655, 0.1514, 0.8409], ["O", 0.4277, 0.8862, 0.816], ["Zr", 0.6855, 0.5025, 0.6936], ["O", 0.6782, 0.9056, 0.8466], ["O", 0.8981, 0.7077, 0.8268], ["O", 0.6724, 0.8182, 0.962], ["O", 0.7732, 0.7005, 0.8914], ["O", 0.6649, 0.2039, 0.9077], ["Mg", 0.2759, 0.565, 0.7559], ["O", 0.511, 0.6681, 0.9148], ["O", 0.8357, 0.2214, 0.8523], ["O", 0.8029, 0.4651, 0.7808], ["O", 0.8208, 0.6598, 0.9627], ["O", 0.3206, 0.0937, 0.9062], ["O", 0.6734, 0.33, 0.9624], ["O", 0.7093, 0.4456, 0.8451], ["Zr", 0.2025, 0.7203, 0.8273], ["O", 0.0043, 0.4988, 0.6632], ["O", 0.3127, 0.6283, 0.8436], ["O", 0.9851, 0.797, 0.7675], ["O", 0.833, 0.1749, 0.6638], ["O", 0.4927, 0.5028, 0.9626], ["O", 0.0006, 0.5017, 0.9623], ["Zr", 0.7619, 0.2921, 0.8169], ["O", 0.8958, 0.257, 0.793], ["Zr", 0.8129, 0.8572, 0.7474], ["Mg", 0.9931, 0.7891, 0.6904], ["Mg", 0.6814, 0.2945, 0.7493], ["O", 0.3298, 0.9611, 0.7698], ["O", 0.6896, 0.9504, 0.7349], ["O", 0.2328, 0.3707, 0.7743], ["Zr", 0.4892, 0.9189, 0.7625], ["O", 0.4989, 0.9994, 0.6637], ["O", 0.3418, 0.6886, 0.6658], ["O", 0.4604, 0.7227, 0.7786], ["Zr", 0.5398, 0.8644, 0.9314], ["O", 0.9827, 0.286, 0.9072], ["O", 0.1377, 0.3183, 0.6654], ["Zr", 0.6673, 0.6264, 0.9327], ["O", 0.0264, 0.5404, 0.8487], ["O", 0.9263, 0.0212, 0.782], ["O", 0.9843, 0.9975, 0.8458], ["Zr", 0.8921, 0.6179, 0.8704], ["O", 0.0879, 0.7946, 0.8844], ["Mg", 0.2627, 0.2901, 0.8124], ["Zr", 0.9875, 0.362, 0.6966], ["O", 0.6016, 0.1463, 0.7825], ["O", 0.2005, 0.9203, 0.8307], ["O", 0.2648, 0.1556, 0.7268], ["O", 0.3003, 0.4044, 0.8894], ["O", 0.6779, 0.6877, 0.7171], ["O", 0.8318, 0.6692, 0.6628], ["Zr", 0.1043, 0.4165, 0.8707], ["O", 0.0276, 0.2172, 0.7192], ["O", 0.3059, 0.1724, 0.6645], ["O", 0.1584, 0.8352, 0.9597], ["O", 0.7104, 0.7293, 0.787], ["O", 0.4905, 0.0204, 0.7197], ["O", 0.3388, 0.1655, 0.9635], ["Zr", 0.3827, 0.3348, 0.7498], ["O", 0.8414, 0.1757, 0.9624], ["O", 0.0301, 0.0148, 0.9045], ["O", 0.998, 0.9857, 0.6621], ["Mg", 0.9337, 0.0982, 0.9317], ["O", 0.8996, 0.5192, 0.9088], ["Zr", 0.495, 0.6626, 0.6972], ["O", 0.3379, 0.2105, 0.8473], ["Mg", 0.0953, 0.6706, 0.9293], ["O", 0.1518, 0.7992, 0.7218], ["O", 0.1928, 0.5725, 0.9084], ["O", 0.005, 0.0172, 0.9636], ["Mg", 0.1573, 0.0089, 0.941], ["O", 0.0828, 0.4964, 0.7326], ["Zr", 0.5108, 0.7392, 0.8234], ["Zr", 0.0147, 0.9159, 0.8065], ["O", 0.2096, 0.1, 0.7908], ["O", 0.1655, 0.8355, 0.6629], ["Mg", 0.1705, 0.9675, 0.7473], ["O", 0.5742, 0.3758, 0.7295], ["O", 0.8728, 0.5795, 0.7163], ["O", 0.4854, 0.3396, 0.792], ["O", 0.3901, 0.7484, 0.7243], ["Mg", 0.9292, 0.1391, 0.8255], ["Zr", 0.3981, 0.0911, 0.8083], ["Zr", 0.6738, 0.0553, 0.6961], ["O", 0.3532, 0.6856, 0.9613], ["Mg", 0.0211, 0.2342, 0.7639], ["O", 0.5074, 0.0117, 0.9604], ["Zr", 0.6363, 0.0538, 0.8717], ["Zr", 0.1639, 0.0086, 0.874], ["O", 0.4611, 0.9114, 0.8952], ["O", 0.7838, 0.2543, 0.7165], ["O", 0.1795, 0.3502, 0.9622], ["O", 0.3776, 0.4898, 0.7239], ["O", 0.6503, 0.8525, 0.6673], ["O", 0.9889, 0.9388, 0.7193]]}, "structure_after_r2scan": {"lattice_angstrom": [[9.228, 5.328, 0.0], [-9.228, 5.328, 0.0], [0.0, 0.0, 43.745]], "sites_fractional": [["Si", 0.9994, 0.5001, 0.6264], ["Si", 0.166, 0.8343, 0.6254], ["Si", 0.9972, 0.9972, 0.6248], ["Si", 0.1604, 0.3294, 0.6274], ["Si", 0.3325, 0.6686, 0.627], ["Si", 0.328, 0.1676, 0.6274], ["Si", 0.5012, 0.501, 0.627], ["Si", 0.664, 0.837, 0.6285], ["Si", 0.4985, 0.0007, 0.6257], ["Si", 0.6659, 0.3345, 0.6263], ["Si", 0.8331, 0.6665, 0.6258], ["Si", 0.8336, 0.1683, 0.6255], ["C", 0.1665, 0.6669, 0.6123], ["C", 0.3326, 0.0024, 0.6124], ["C", 0.1633, 0.1668, 0.6116], ["C", 0.3313, 0.4992, 0.6143], ["C", 0.4984, 0.8334, 0.6121], ["C", 0.4979, 0.3336, 0.6128], ["C", 0.6659, 0.6699, 0.6132], ["C", 0.8304, 0.9996, 0.6124], ["C", 0.6657, 0.1673, 0.6123], ["C", 0.833, 0.4999, 0.6118], ["C", 0.9992, 0.8319, 0.6113], ["C", 0.9991, 0.3339, 0.6118], ["Si", 0.1667, 0.6665, 0.569], ["Si", 0.3332, 0.0007, 0.5691], ["Si", 0.1661, 0.1669, 0.5689], ["Si", 0.3327, 0.4994, 0.5697], ["Si", 0.4998, 0.833, 0.5691], ["Si", 0.4994, 0.3333, 0.5693], ["Si", 0.6665, 0.6676, 0.5694], ["Si", 0.8323, 0.9994, 0.569], ["Si", 0.6665, 0.1668, 0.5689], ["Si", 0.8334, 0.4998, 0.5689], ["Si", 0.9999, 0.8328, 0.5686], ["Si", 0.9999, 0.3332, 0.5689], ["C", 0.1667, 0.5, 0.5546], ["C", 0.3333, 0.8333, 0.5546], ["C", 0.1667, 1.0, 0.5546], ["C", 0.3333, 0.3333, 0.5546], ["C", 0.5, 0.6667, 0.5546], ["C", 0.5, 0.1667, 0.5546], ["C", 0.6667, 0.5, 0.5546], ["C", 0.8333, 0.8333, 0.5546], ["C", 0.6667, 1.0, 0.5546], ["C", 0.8333, 0.3333, 0.5546], ["C", 0.0, 0.6667, 0.5546], ["C", 0.0, 0.1667, 0.5546], ["Si", 0.1667, 0.5, 0.5113], ["Si", 0.3333, 0.8333, 0.5113], ["Si", 0.1667, 1.0, 0.5113], ["Si", 0.3333, 0.3333, 0.5113], ["Si", 0.5, 0.6667, 0.5113], ["Si", 0.5, 0.1667, 0.5113], ["Si", 0.6667, 0.5, 0.5113], ["Si", 0.8333, 0.8333, 0.5113], ["Si", 0.6667, 1.0, 0.5113], ["Si", 0.8333, 0.3333, 0.5113], ["Si", 0.0, 0.6667, 0.5113], ["Si", 0.0, 0.1667, 0.5113], ["C", 0.1667, 0.6667, 0.4969], ["C", 0.3333, 0.0, 0.4969], ["C", 0.1667, 0.1667, 0.4969], ["C", 0.3333, 0.5, 0.4969], ["C", 0.5, 0.8333, 0.4969], ["C", 0.5, 0.3333, 0.4969], ["C", 0.6667, 0.6667, 0.4969], ["C", 0.8333, 0.0, 0.4969], ["C", 0.6667, 0.1667, 0.4969], ["C", 0.8333, 0.5, 0.4969], ["C", 0.0, 0.8333, 0.4969], ["C", 0.0, 0.3333, 0.4969], ["Si", 0.1667, 0.6667, 0.4538], ["Si", 0.3333, 0.0, 0.4538], ["Si", 0.1667, 0.1667, 0.4538], ["Si", 0.3333, 0.5, 0.4538], ["Si", 0.5, 0.8333, 0.4538], ["Si", 0.5, 0.3333, 0.4538], ["Si", 0.6667, 0.6667, 0.4538], ["Si", 0.8333, 0.0, 0.4538], ["Si", 0.6667, 0.1667, 0.4538], ["Si", 0.8333, 0.5, 0.4538], ["Si", 0.0, 0.8333, 0.4538], ["Si", 0.0, 0.3333, 0.4538], ["C", 1.0, 0.5, 0.4395], ["C", 0.1667, 0.8333, 0.4395], ["C", 0.0, 0.0, 0.4395], ["C", 0.1667, 0.3333, 0.4395], ["C", 0.3333, 0.6667, 0.4395], ["C", 0.3333, 0.1667, 0.4395], ["C", 0.5, 0.5, 0.4395], ["C", 0.6667, 0.8333, 0.4395], ["C", 0.5, 1.0, 0.4395], ["C", 0.6667, 0.3333, 0.4395], ["C", 0.8333, 0.6667, 0.4395], ["C", 0.8333, 0.1667, 0.4395], ["Si", 1.0, 0.5, 0.3962], ["Si", 0.1667, 0.8333, 0.3962], ["Si", 0.0, 0.0, 0.3962], ["Si", 0.1667, 0.3333, 0.3962], ["Si", 0.3333, 0.6667, 0.3962], ["Si", 0.3333, 0.1667, 0.3962], ["Si", 0.5, 0.5, 0.3962], ["Si", 0.6667, 0.8333, 0.3962], ["Si", 0.5, 1.0, 0.3962], ["Si", 0.6667, 0.3333, 0.3962], ["Si", 0.8333, 0.6667, 0.3962], ["Si", 0.8333, 0.1667, 0.3962], ["C", 0.1667, 0.6667, 0.3818], ["C", 0.3333, 0.0, 0.3818], ["C", 0.1667, 0.1667, 0.3818], ["C", 0.3333, 0.5, 0.3818], ["C", 0.5, 0.8333, 0.3818], ["C", 0.5, 0.3333, 0.3818], ["C", 0.6667, 0.6667, 0.3818], ["C", 0.8333, 0.0, 0.3818], ["C", 0.6667, 0.1667, 0.3818], ["C", 0.8333, 0.5, 0.3818], ["C", 0.0, 0.8333, 0.3818], ["C", 0.0, 0.3333, 0.3818], ["H", 0.1667, 0.6667, 0.3573], ["H", 0.3333, 0.0, 0.3573], ["H", 0.1667, 0.1667, 0.3573], ["H", 0.3333, 0.5, 0.3573], ["H", 0.5, 0.8333, 0.3573], ["H", 0.5, 0.3333, 0.3573], ["H", 0.6667, 0.6667, 0.3573], ["H", 0.8333, 0.0, 0.3573], ["H", 0.6667, 0.1667, 0.3573], ["H", 0.8333, 0.5, 0.3573], ["H", 0.0, 0.8333, 0.3573], ["H", 0.0, 0.3333, 0.3573], ["Si", 0.0014, 0.4983, 1.0], ["Si", 0.1646, 0.8299, 0.9977], ["Si", 0.0008, 0.0019, 0.0005], ["Si", 0.1695, 0.3332, 0.9999], ["Si", 0.3378, 0.6676, 0.9998], ["Si", 0.3357, 0.1644, 0.9999], ["Si", 0.4998, 0.4984, 0.0003], ["Si", 0.6709, 0.8347, 0.0015], ["Si", 0.5014, 0.9988, 0.0004], ["Si", 0.6672, 0.33, 0.9991], ["Si", 0.8317, 0.6653, 0.9997], ["Si", 0.8352, 0.1652, 0.0005], ["C", 0.1687, 0.6662, 0.013], ["C", 0.3326, 0.9962, 0.0137], ["C", 0.1704, 0.1673, 0.0143], ["C", 0.3349, 0.5005, 0.0144], ["C", 0.5019, 0.8334, 0.0146], ["C", 0.502, 0.3323, 0.0137], ["C", 0.6665, 0.6651, 0.0146], ["C", 0.8355, 0.001, 0.0153], ["C", 0.6677, 0.1656, 0.0142], ["C", 0.8336, 0.4984, 0.0135], ["C", 1.0, 0.8321, 0.0134], ["C", 0.0018, 0.3324, 0.0143], ["Si", 0.1671, 0.6669, 0.0569], ["Si", 0.3326, 0.9987, 0.0571], ["Si", 0.1675, 0.1669, 0.0574], ["Si", 0.3335, 0.5001, 0.0575], ["Si", 0.5, 0.8333, 0.0577], ["Si", 0.5004, 0.3329, 0.0572], ["Si", 0.6665, 0.6662, 0.0576], ["Si", 0.8337, 0.0003, 0.0579], ["Si", 0.6668, 0.1666, 0.0574], ["Si", 0.8329, 0.4994, 0.0571], ["Si", 0.0, 0.8329, 0.057], ["Si", 0.0003, 0.333, 0.0574], ["C", 0.1667, 0.5, 0.0718], ["C", 0.3333, 0.8333, 0.0718], ["C", 0.1667, 1.0, 0.0718], ["C", 0.3333, 0.3333, 0.0718], ["C", 0.5, 0.6667, 0.0718], ["C", 0.5, 0.1667, 0.0718], ["C", 0.6667, 0.5, 0.0718], ["C", 0.8333, 0.8333, 0.0718], ["C", 0.6667, 1.0, 0.0718], ["C", 0.8333, 0.3333, 0.0718], ["C", 0.0, 0.6667, 0.0718], ["C", 0.0, 0.1667, 0.0718], ["Si", 0.1667, 0.5, 0.1151], ["Si", 0.3333, 0.8333, 0.1151], ["Si", 0.1667, 1.0, 0.1151], ["Si", 0.3333, 0.3333, 0.1151], ["Si", 0.5, 0.6667, 0.1151], ["Si", 0.5, 0.1667, 0.1151], ["Si", 0.6667, 0.5, 0.1151], ["Si", 0.8333, 0.8333, 0.1151], ["Si", 0.6667, 1.0, 0.1151], ["Si", 0.8333, 0.3333, 0.1151], ["Si", 0.0, 0.6667, 0.1151], ["Si", 0.0, 0.1667, 0.1151], ["C", 0.1667, 0.6667, 0.1295], ["C", 0.3333, 0.0, 0.1295], ["C", 0.1667, 0.1667, 0.1295], ["C", 0.3333, 0.5, 0.1295], ["C", 0.5, 0.8333, 0.1295], ["C", 0.5, 0.3333, 0.1295], ["C", 0.6667, 0.6667, 0.1295], ["C", 0.8333, 0.0, 0.1295], ["C", 0.6667, 0.1667, 0.1295], ["C", 0.8333, 0.5, 0.1295], ["C", 0.0, 0.8333, 0.1295], ["C", 0.0, 0.3333, 0.1295], ["Si", 0.1667, 0.6667, 0.1727], ["Si", 0.3333, 0.0, 0.1727], ["Si", 0.1667, 0.1667, 0.1727], ["Si", 0.3333, 0.5, 0.1727], ["Si", 0.5, 0.8333, 0.1727], ["Si", 0.5, 0.3333, 0.1727], ["Si", 0.6667, 0.6667, 0.1727], ["Si", 0.8333, 0.0, 0.1727], ["Si", 0.6667, 0.1667, 0.1727], ["Si", 0.8333, 0.5, 0.1727], ["Si", 0.0, 0.8333, 0.1727], ["Si", 0.0, 0.3333, 0.1727], ["C", 1.0, 0.5, 0.1869], ["C", 0.1667, 0.8333, 0.1869], ["C", 0.0, 0.0, 0.1869], ["C", 0.1667, 0.3333, 0.1869], ["C", 0.3333, 0.6667, 0.1869], ["C", 0.3333, 0.1667, 0.1869], ["C", 0.5, 0.5, 0.1869], ["C", 0.6667, 0.8333, 0.1869], ["C", 0.5, 1.0, 0.1869], ["C", 0.6667, 0.3333, 0.1869], ["C", 0.8333, 0.6667, 0.1869], ["C", 0.8333, 0.1667, 0.1869], ["Si", 1.0, 0.5, 0.2302], ["Si", 0.1667, 0.8333, 0.2302], ["Si", 0.0, 0.0, 0.2302], ["Si", 0.1667, 0.3333, 0.2302], ["Si", 0.3333, 0.6667, 0.2302], ["Si", 0.3333, 0.1667, 0.2302], ["Si", 0.5, 0.5, 0.2302], ["Si", 0.6667, 0.8333, 0.2302], ["Si", 0.5, 1.0, 0.2302], ["Si", 0.6667, 0.3333, 0.2302], ["Si", 0.8333, 0.6667, 0.2302], ["Si", 0.8333, 0.1667, 0.2302], ["C", 0.1667, 0.6667, 0.2446], ["C", 0.3333, 0.0, 0.2446], ["C", 0.1667, 0.1667, 0.2446], ["C", 0.3333, 0.5, 0.2446], ["C", 0.5, 0.8333, 0.2446], ["C", 0.5, 0.3333, 0.2446], ["C", 0.6667, 0.6667, 0.2446], ["C", 0.8333, 0.0, 0.2446], ["C", 0.6667, 0.1667, 0.2446], ["C", 0.8333, 0.5, 0.2446], ["C", 0.0, 0.8333, 0.2446], ["C", 0.0, 0.3333, 0.2446], ["H", 0.1667, 0.6667, 0.2691], ["H", 0.3333, 0.0, 0.2691], ["H", 0.1667, 0.1667, 0.2691], ["H", 0.3333, 0.5, 0.2691], ["H", 0.5, 0.8333, 0.2691], ["H", 0.5, 0.3333, 0.2691], ["H", 0.6667, 0.6667, 0.2691], ["H", 0.8333, 0.0, 0.2691], ["H", 0.6667, 0.1667, 0.2691], ["H", 0.8333, 0.5, 0.2691], ["H", 0.0, 0.8333, 0.2691], ["H", 0.0, 0.3333, 0.2691], ["Zr", 0.3075, 0.4911, 0.9314], ["Zr", 0.4562, 0.3674, 0.8684], ["O", 0.6684, 0.3432, 0.6635], ["O", 0.134, 0.63, 0.7905], ["Zr", 0.8547, 0.3284, 0.9327], ["O", 0.5162, 0.5139, 0.6652], ["O", 0.7271, 0.9607, 0.907], ["O", 0.1179, 0.2707, 0.8385], ["Zr", 0.4863, 0.1396, 0.9303], ["Zr", 0.3224, 0.8384, 0.6938], ["Zr", 0.6781, 0.5268, 0.8052], ["O", 0.5122, 0.5299, 0.8352], ["Zr", 0.9972, 0.5988, 0.7545], ["Mg", 0.8052, 0.8691, 0.8785], ["Zr", 0.1323, 0.129, 0.6914], ["O", 0.5438, 0.3664, 0.9087], ["O", 0.5603, 0.1276, 0.8405], ["O", 0.3899, 0.8519, 0.8254], ["Zr", 0.6868, 0.4923, 0.6934], ["O", 0.6442, 0.8678, 0.8496], ["O", 0.8933, 0.6787, 0.8262], ["O", 0.6779, 0.845, 0.9644], ["O", 0.7533, 0.6678, 0.8889], ["O", 0.6756, 0.2034, 0.906], ["Mg", 0.2768, 0.5492, 0.7557], ["O", 0.5186, 0.6501, 0.9163], ["O", 0.8241, 0.1853, 0.8514], ["O", 0.7938, 0.44, 0.7808], ["O", 0.8142, 0.656, 0.9622], ["O", 0.299, 0.0679, 0.9058], ["O", 0.665, 0.3156, 0.9608], ["O", 0.6902, 0.4176, 0.8446], ["Zr", 0.1662, 0.6932, 0.8334], ["O", 0.0054, 0.4931, 0.6637], ["O", 0.2768, 0.5885, 0.8469], ["O", 0.9884, 0.7837, 0.7661], ["O", 0.8346, 0.1707, 0.6635], ["O", 0.495, 0.4956, 0.9624], ["O", 0.9987, 0.4946, 0.9624], ["Zr", 0.7586, 0.2695, 0.8168], ["O", 0.8961, 0.2401, 0.7928], ["Zr", 0.817, 0.841, 0.7452], ["Mg", 0.9969, 0.7666, 0.6917], ["Mg", 0.6757, 0.2739, 0.7492], ["O", 0.3334, 0.9336, 0.7708], ["O", 0.6936, 0.9366, 0.7334], ["O", 0.2309, 0.3523, 0.7735], ["Zr", 0.5007, 0.908, 0.7607], ["O", 0.4994, 0.9956, 0.6636], ["O", 0.3425, 0.6814, 0.6655], ["O", 0.4549, 0.7146, 0.7816], ["Zr", 0.5388, 0.8397, 0.9335], ["O", 0.977, 0.2692, 0.9074], ["O", 0.1387, 0.3123, 0.6654], ["Zr", 0.6641, 0.5674, 0.9303], ["O", 0.9931, 0.4901, 0.8508], ["O", 0.9232, 0.0031, 0.7809], ["O", 0.9597, 0.9634, 0.8451], ["Zr", 0.8693, 0.5807, 0.8698], ["O", 0.0823, 0.759, 0.8792], ["Mg", 0.2604, 0.2666, 0.8112], ["Zr", 0.9896, 0.3524, 0.6963], ["O", 0.6017, 0.1196, 0.7827], ["O", 0.1809, 0.8995, 0.8305], ["O", 0.2666, 0.1383, 0.7266], ["O", 0.2969, 0.3854, 0.8896], ["O", 0.6778, 0.6754, 0.7152], ["O", 0.835, 0.661, 0.6631], ["Zr", 0.1028, 0.3901, 0.8708], ["O", 0.0306, 0.2071, 0.7187], ["O", 0.3075, 0.1674, 0.6641], ["O", 0.1548, 0.826, 0.9597], ["O", 0.7186, 0.7017, 0.7821], ["O", 0.493, 0.0075, 0.7197], ["O", 0.3403, 0.1509, 0.9624], ["Zr", 0.3838, 0.3206, 0.7486], ["O", 0.8396, 0.1697, 0.9627], ["O", 0.0086, 0.9775, 0.9043], ["O", 0.994, 0.9848, 0.6618], ["Mg", 0.9161, 0.0731, 0.9317], ["O", 0.8721, 0.514, 0.913], ["Zr", 0.495, 0.6514, 0.6964], ["O", 0.3291, 0.1819, 0.8463], ["Mg", 0.0879, 0.6562, 0.9302], ["O", 0.1563, 0.7825, 0.722], ["O", 0.1855, 0.5541, 0.9094], ["O", 0.0051, 0.0148, 0.9638], ["Mg", 0.1512, 0.9994, 0.9413], ["O", 0.0832, 0.4853, 0.7336], ["Zr", 0.4735, 0.708, 0.8276], ["Zr", 0.002, 0.8895, 0.8058], ["O", 0.2055, 0.0741, 0.7903], ["O", 0.1691, 0.8325, 0.6631], ["Mg", 0.1744, 0.9507, 0.7479], ["O", 0.5751, 0.3602, 0.7286], ["O", 0.8723, 0.5678, 0.7172], ["O", 0.485, 0.3336, 0.7902], ["O", 0.394, 0.7355, 0.7242], ["Mg", 0.9268, 0.1171, 0.8245], ["Zr", 0.3833, 0.0491, 0.8103], ["Zr", 0.6759, 0.0457, 0.6949], ["O", 0.3545, 0.6749, 0.9616], ["Mg", 0.0192, 0.215, 0.7634], ["O", 0.5056, 0.9972, 0.9622], ["Zr", 0.6319, 0.0381, 0.8732], ["Zr", 0.1454, 0.9802, 0.8738], ["O", 0.4644, 0.9419, 0.9042], ["O", 0.7858, 0.2414, 0.7169], ["O", 0.1808, 0.3447, 0.9625], ["O", 0.3815, 0.48, 0.7237], ["O", 0.6506, 0.8475, 0.6668], ["O", 0.9939, 0.9239, 0.718]]}, "definitions": "The barrier for holes is the channel's valence edge less the insulator's, and that for electrons is the insulator's conduction edge less the channel's. By our own rule, the glass's valence edge passes over one filled level for every 20 anions, which in oxides usually puts it 0.2 to 0.7 eV under the highest, and with nitrogen can put it further. Its conduction edge passes over up to as many empty levels that are spread over fewer than ten atoms.", "run_times": ["r²SCAN and HSE06 on the channel's crystal (8 atoms): 8 s on 16 vCPUs (Intel Xeon).", "melt, quench and vibrations of the glass with PET-MAD, 6 runs (108 atoms): 1,157 to 1,258 s each on 4 vCPUs (Intel Xeon).", "r²SCAN relaxation of the glass in the DFT code, 6 runs (108 atoms): 94 to 515 s each on 16 vCPUs (AMD EPYC, Intel Xeon).", "levels of the glass in the DFT code, once with HSE06 and twice with dielectric-dependent PBE0, 6 runs (108 atoms): 250 to 481 s each on 16 vCPUs (AMD EPYC).", "melt and quench of the insulator on the channel with PET-MAD, 10 runs (280 atoms): 632 to 1,877 s each on 16 vCPUs (AMD EPYC, Intel Xeon).", "r²SCAN relaxation of the stack in the DFT code, 10 runs (376 atoms): 176 to 537 s each on 16 vCPUs (AMD EPYC, Intel Xeon)."]}